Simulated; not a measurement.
{"formula": "Ti7Cl16", "space_group": "P2_1/c", "property": "band gap", "method": {"name": "HSE06, without phonons or spin–orbit coupling", "program": "dft", "known_error": "In our tests on 44 magnetic insulators of 3d metals, HSE06 missed the measured gap, mostly an edge of absorption, by 0.7 eV on average, and was usually too wide."}, "notes": ["Whether the gap is direct is left open, since the calculated cell is nearly 4 copies of a smaller one, whose bands it folds together.", "HSE06 can hold up moments and open a false gap in a compound that is really a metal, as many with one d electron or a mixed valence are.", "The remaining notes are on the crystal's structure and ground state.", "r²SCAN+U can choose the wrong magnetic order, or give one to a crystal that really has none.", "With a U, an order of the d orbitals can distort a crystal far more than it really does."], "caution": "The crystal's structure or ground state is in some doubt; see the notes after the results.", "structure": {"cell": {"a": 7.342, "b": 14.758, "c": 12.471, "beta": 124.21}, "sites": [["Ti", "2a", 0, 0, 0], ["Ti", "4e", 0.0084, 0.1295, 0.7407], ["Ti", "4e", 0.01, 0.2412, 0.51], ["Ti", "4e", 0.4973, 0.6273, 0.7512], ["Cl", "4e", 0.223, 0.1304, 0.9899], ["Cl", "4e", 0.2268, 0.7481, 0.7388], ["Cl", "4e", 0.2305, 0.5097, 0.7467], ["Cl", "4e", 0.2317, 0.63, 0.4993], ["Cl", "4e", 0.2317, 0.6297, 0.9922], ["Cl", "4e", 0.2524, 0.2486, 0.2502], ["Cl", "4e", 0.2601, 0.1349, 0.509], ["Cl", "4e", 0.2647, 0.0152, 0.7634]], "relaxed_in": "r²SCAN+U (U = 1.4 eV on Ti)", "starting_structure": "a measured one from the Crystallography Open Database"}, "values": {"band_gap_eV": 1.08, "gap_type": null, "least_direct_gap_eV": null, "sizes_of_the_largest_moments_within_atomic_spheres_μB": {"Ti": 1.54}}, "ground_state": {"method": "r²SCAN+U", "program": "dft", "energy_above_hull_meV_per_atom": 13, "band_gap_eV": 0.43, "magnetic_order": "ferrimagnetic", "kind_of_order_is_decided_in_this_method": false}, "notes_on_the_results": {"notes": ["The remaining notes are on the crystal's structure and ground state.", "Its volume ends 13% larger than in the measured structure from which it began, which is beyond the usual error.", "The crystal's relaxation began in space group Pnnm with 46 atoms in the primitive cell, and didn't keep that symmetry.", "The magnetic order is undecided, since the lowest states are too close to rank with confidence."]}, "run_times": {"this_property": ["HSE06 single point with band energies (46 atoms, 6 k-points, bands at 8 k-points, spin-polarised): 3.4 min on 32 vCPUs (AMD EPYC)."]}}